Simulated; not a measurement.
{"formula": "RbCuCl4", "space_group": "C2/c", "property": "Bader charges", "method": {"name": "r²SCAN+rVV10, with Bader's analysis of the density", "program": "our DFT code", "known_error": "In our tests on over 100 crystals, our DFT code's and VASP's mean charges of an element differed by 0.01 e in the median, and by about 0.3 e at most, in perchlorates, where our DFT code's match a calculation with all the electrons."}, "notes": ["A Bader charge is not an oxidation state: in a salt it's usually smaller, and in an alloy it also counts how the atoms share the space.", "Our own script averages the atoms' charges, and gives any maximum of the density on a bond between two like atoms of a non-metal or metalloid to those atoms."], "caution": "The crystal's structure or ground state is in some doubt; see the notes after the results.", "values": {"mean_charges_e": {"Rb": 0.87, "Cu": 1.03, "Cl": -0.47}, "mean_basin_volumes_Å3": {"Rb": 26.4, "Cu": 11.0, "Cl": 29.0}}, "structure": {"cell": {"a": 13.415, "b": 5.994, "c": 7.861, "beta": 104.06}, "sites": [["Rb", "4e", 0, 0.1516, 0.25], ["Cu", "4c", 0.25, 0.25, 0], ["Cl", "8f", 0.0916, 0.3583, 0.9253], ["Cl", "8f", 0.2026, 0.0444, 0.623]], "relaxed_in": "r²SCAN+rVV10", "starting_structure": "a calculated one, made by putting other elements into a structure from the Materials Project or the Crystallography Open Database and relaxing it with the learned potential PET-OMat"}, "ground_state": {"method": "r²SCAN+rVV10", "program": "our DFT code", "energy_above_hull_meV_per_atom": 28, "magnetic_order": "none"}, "notes_on_the_results": {"notes": ["The remaining notes are on the crystal's structure and ground state.", "The crystal's relaxation moved far from the starting structure.", "At its size, the gap in r²SCAN+rVV10 is typically 20 to 40% too narrow, by our tests, and can be under half the real one."]}, "run_times": {"this_property": ["Our DFT code, r²SCAN+rVV10 single point with Bader charges (12 atoms, 162 k-points): 21 s on 16 vCPUs (Intel Xeon)."]}}